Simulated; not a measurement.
{"formula": "EuZnSbF", "space_group": "P4/nmm", "property": "relaxed structure and formation energy", "method": {"name": "r²SCAN", "program": "dft", "known_error": "On compounds other than oxides and halides in our tests, it missed measured formation enthalpies by 0.06 eV per atom and volumes by 1.6% on average. Its competing phases and elements may have used any of our builds. Put on one zero, their energies agreed within 0.13 meV per atom in nine of ten, but about one magnetic run in fifty ended in another state."}, "notes": ["A learned potential took the relaxation's first steps, and DFT finished it. No distortion of lower symmetry was looked for, except any that an order of spins or orbitals brings, so the crystal may be unstable against one.", "The values with spin–orbit coupling rest on a further run, with no atom moved and the spins started along c. All the others leave it out.", "The hull is built from a list of measured and predicted phases of these elements, in the same method. Most of those were relaxed by a learned potential and then loosely by DFT, which in a few left the potential's cell as it was.", "Our list of phases has no other structure of this formula, so none was compared.", "r²SCAN can make the volume of a compound of divalent Eu 5% too small.", "Its gap is called direct or indirect in the zone of the magnetic cell, which is twice as large as the crystal's primitive cell and folds its bands. r²SCAN puts europium's filled 4f states too high, so the real gap may be much wider than r²SCAN's.", "r²SCAN can choose the wrong magnetic order, or give one to a crystal that really has none."], "caution": "Some of these results are doubtful; see the notes after them.", "structure": {"origin_choice": 2, "cell": {"a": 4.271, "c": 9.325}, "sites": [["Eu", "2c", 0.25, 0.25, 0.3564], ["Zn", "2a", 0.75, 0.25, 0], ["Sb", "2c", 0.25, 0.25, 0.8188], ["F", "2b", 0.75, 0.25, 0.5]], "relaxed_in": "r²SCAN", "before_relaxation": {"source": "a calculated one from the Open Quantum Materials Database", "space_group": "P4/nmm", "origin_choice": 2, "cell": {"a": 4.204, "c": 9.095}, "sites": [["Eu", "2c", 0.25, 0.25, 0.3681], ["Zn", "2a", 0.75, 0.25, 0], ["Sb", "2c", 0.25, 0.25, 0.8115], ["F", "2b", 0.75, 0.25, 0.5]]}}, "values": {"formation_energy_eV_per_atom": -1.919, "energy_above_hull_meV_per_atom": 0, "cohesive_energy_eV_per_atom": 3.69, "band_gap_eV": 0.09, "gap_is_direct": true, "least_direct_gap_eV": 0.09, "density_g_per_cm3": 6.99, "volume_Å3_per_atom": 21.26, "magnetic_order": "antiferromagnetic", "kind_of_order_is_decided_in_this_method": false, "net_moment_μB_per_formula_unit": 0.0, "formation_energy_with_spin_orbit_eV_per_atom": -1.916, "band_gap_with_spin_orbit_eV": 0.0, "dimensions_of_bonding": 3, "is_polar": false, "nearest_neighbours_Å": {"Eu–F": 2.52, "Zn–Sb": 2.72}, "neighbours": {"Eu": "4 F at 2.52 Å and 4 Sb at 3.43 Å", "Zn": "4 Sb at 2.72 Å and 4 Zn at 3.02 Å", "Sb": "4 Zn at 2.72 Å and 4 Eu at 3.43 Å", "F": "4 Eu at 2.52 Å [FEu₄ tetrahedron, angles 106 to 116°]"}, "shortest_distances_of_other_pairs_Å": {"Eu–Zn": 3.95}, "lowest_mixture_of_other_formulas": [{"formula": "EuZn2Sb2", "space_group": "P-3m1", "share_of_atoms": 0.528, "formation_energy_eV_per_atom": -0.6, "structure_is_from": "the Materials Project"}, {"formula": "Eu3F7", "space_group": "Pnma", "share_of_atoms": 0.346, "formation_energy_eV_per_atom": -4.212, "structure_is_by_analogy": true}, {"formula": "Eu5Zn2Sb5F", "space_group": "Cmcm", "share_of_atoms": 0.101, "formation_energy_eV_per_atom": -1.37, "structure_is_by_analogy": true}, {"formula": "Eu4Zn51", "space_group": "R-3", "share_of_atoms": 0.025, "formation_energy_eV_per_atom": -0.227, "structure_is_from": "the Materials Project"}], "energy_above_that_mixture_meV_per_atom": -1}, "notes_on_the_results": {"notes": ["Through its 4 F, Eu shares edges with 4 Eu, and corners with 4 Eu (Eu–F–Eu 116°). That count leaves out Zn and Sb.", "The formation energy is relative to distorted bcc Eu (antiferromagnetic in r²SCAN), hcp Zn, rhombohedral Sb and F₂ molecules.", "The relaxed crystal is itself among the listed phases, one from our own calculations.", "Going by its formulas, the lowest mixture of competing phases holds more trivalent Eu than the crystal does. r²SCAN binds that ion too weakly, and so puts the crystal too low against that mixture.", "The magnetic order is undecided, since the lowest states are too close to rank with confidence.", "With spin–orbit coupling it has no gap, as the valence and conduction bands touch."]}, "run_times": {"relaxation_and_ground_state": ["r²SCAN single point, 7 runs (8 atoms, spin-polarised): from 8 s (64 k-points) to 31 s (512 k-points) on 4 vCPUs (AMD EPYC), summing to 2.2 min.", "r²SCAN single point, 5 runs (16 atoms, spin-polarised): from 11 s (150 k-points, light settings) to 25 s (256 k-points) on 16 vCPUs (AMD EPYC), summing to 80 s.", "r²SCAN relaxation (8 atoms, 216 k-points, spin-polarised, 6 steps): 16 s on 16 vCPUs (AMD EPYC).", "r²SCAN single point with band energies, 3 runs (16 atoms, spin-polarised): from 17 s (96 k-points, bands at 13 k-points) to 49 s (256 k-points, bands at 143 k-points) on 16 vCPUs (AMD EPYC), summing to 96 s.", "r²SCAN+SOC single point with band energies (16 atoms, 96 k-points, bands at 13 k-points): 8.9 min on 16 vCPUs (AMD EPYC).", "Together these used 3.4 vCPU-hours."]}}